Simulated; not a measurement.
{"formula": "Y6RhBi2", "space_group": "P-62m", "property": "magnetic ground state among collinear orders", "method": {"name": "r²SCAN+rVV10", "program": "dft", "known_error": "On metals with no moment on V to Ni or in an f shell in our tests, it told rightly whether a magnet has a net moment or is an antiferromagnet in 4 of 7, gave moments to 7 of 18 that have no magnetic order, and made weak magnets' moments several times too large. Its competing phases and elements may have used any of our builds. Put on one zero, their energies agreed within 0.13 meV per atom in nine of ten, but about one magnetic run in fifty ended in another state."}, "notes": ["The moments are spins alone, and a site's is that within a sphere whose radius is about 0.4 of its atom's shortest bond.", "A label such as Y1 counts that element's sites, in the structure's order.", "The values with spin–orbit coupling rest on a further run, with no atom moved and the spins started along c. All the others leave it out.", "The polarisation is averaged over about 0.1 eV.", "r²SCAN+rVV10 can give a metal moments that are too large, or that the real one lacks, and can choose the wrong order."], "caution": "Some of these results are doubtful; see the notes after them.", "values": {"magnetic_order": "ferromagnetic", "kind_of_order_is_decided_in_this_method": true, "net_moment_μB_per_formula_unit": 3.46, "magnetisation_T": 0.16, "site_moments_μB": {"Y1": 0.32, "Y2": 0.15, "Rh": 0.16, "Bi": -0.03}, "spin_polarisation_at_fermi_level_percent": 13, "with_spin_orbit": {"sizes_of_spin_moments_μB": {"Y": {"from": 0.14, "to": 0.32}, "Rh": 0.16}, "net_spin_moment_μB_per_formula_unit": 3.39}, "without_it_on_the_same_k_points": {"sizes_of_spin_moments_μB": {"Y": {"from": 0.14, "to": 0.31}, "Rh": 0.16}, "net_spin_moment_μB_per_formula_unit": 3.36}, "list_of_orders": [{"order": "parallel spins", "energy_meV_per_magnetic_atom": 0}, {"order": "no moments", "energy_meV_per_magnetic_atom": 88}]}, "structure": {"cell": {"a": 8.374, "c": 4.142}, "sites": [["Y", "3f", 0.3993, 0, 0], ["Y", "3g", 0.7617, 0, 0.5], ["Rh", "1a", 0, 0, 0], ["Bi", "2d", "1/3", "2/3", 0.5]], "relaxed_in": "r²SCAN+rVV10", "starting_structure": "a calculated one, made by putting other elements into a structure from the Materials Project or the Crystallography Open Database and relaxing it with the learned potential PET-OMat"}, "ground_state": {"method": "r²SCAN+rVV10", "program": "dft", "energy_above_hull_meV_per_atom": 6}, "notes_on_the_results": {"notes": ["By their coarse meshes of k-points, the list's energies can be several meV off.", "This is the lowest state found from seven collinear starts. The list's distances and energies, per magnetic atom, are from rougher runs with fewer k-points, on the structure relaxed from parallel spins. With the two compared states relaxed and with the full k-points, the best other state lies 83 meV per magnetic atom higher. Most of the moment lies outside the spheres of the atoms that count as magnetic, so these energies aren't couplings between those atoms' spins. The atoms that count as magnetic here are half of the Y."]}}